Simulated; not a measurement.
{"formula": "K4CaUSi4O14", "space_group": "P-4n2", "property": "band gap", "method": {"name": "HSE06, without phonons or spin–orbit coupling, but for the values that name the coupling", "program": "dft", "known_error": ""}, "notes": ["The change that spin–orbit coupling makes to the gap is from HSE06 made self-consistent with it.", "HSE06's band edges weren't searched for again with the coupling, so its gap with that may really be narrower."], "caution": "The crystal's structure or ground state is in some doubt; see the notes after the results.", "values": {"band_gap_eV": 4.12, "gap_type": "direct", "valence_top_at": "A", "conduction_bottom_at": "A", "least_direct_gap_eV": 4.12, "band_gap_with_spin_orbit_eV": 4.01, "least_direct_gap_with_spin_orbit_eV": 4.01}, "structure": {"cell": {"a": 9.398, "c": 8.333}, "sites": [["K", "4f", 0.1559, 0.3441, 0.25], ["K", "4g", 0.2887, 0.7887, 0.25], ["Ca", "2a", 0, 0, 0], ["U", "2b", 0, 0, 0.5], ["Si", "8i", 0.117, 0.6189, 0.5531], ["O", "4e", 0, 0, 0.2786], ["O", "4f", 0.3854, 0.1146, 0.25], ["O", "4h", 0, 0.5, 0.0086], ["O", "8i", 0.0523, 0.77, 0.4932], ["O", "8i", 0.0867, 0.7692, 0.018]], "relaxed_in": "r²SCAN", "starting_structure": "a calculated one from the Materials Project"}, "ground_state": {"method": "r²SCAN", "program": "dft", "energy_above_hull_meV_per_atom": 0, "band_gap_eV": 2.44, "band_gap_with_spin_orbit_eV": 2.28, "magnetic_order": "none"}, "notes_on_the_results": {"notes": ["The conduction bands are as low at Γ, to within 0.01 eV.", "A uranyl group also absorbs light from about 2.5 eV (Skrodzki et al., 2018, Sci. Rep. 8, 11629), by an excitation within the group, which a band gap leaves out.", "The remaining notes are on the crystal's structure and ground state.", "The ground state's band edges weren't searched for again with spin–orbit coupling, so its gap with that may be too wide."]}, "run_times": {"this_property": ["HSE06 single point with band energies (48 atoms, 3×3×3 k-mesh, bands at 6 k-points): 6.8 min on 32 vCPUs (AMD EPYC).", "HSE06 single point (48 atoms, 8 k-points): 93 s on 32 vCPUs (AMD EPYC).", "HSE06+SOC single point (48 atoms, 8 k-points): 21 min on 32 vCPUs (AMD EPYC).", "Together these used 15 vCPU-hours."]}}